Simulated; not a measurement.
{"formula": "BaSnO3", "space_group": "Pm-3m", "property": "the electronic and static permittivities, Born charges and optical vibrations at Γ", "method": {"name": "the dielectric response, starting from the crystal as relaxed in PBE+D3", "program": "our DFT code", "run_in": "PBE+D3", "as_run": ["Our DFT code calculated the response to a field and the vibrations at Γ by perturbation theory in PBE+D3, for the relaxed crystal. The k-mesh may be coarse for the vibrations. It wasn't refined further, since a small error in their forces would change the static permittivity by under 4%."], "by_quantity": ["birefringence: PBE+D3, of the electrons alone, at long wavelengths; in size", "refractive index: PBE+D3, of the electrons alone, at long wavelengths"], "in_general": "Perturbation theory gives the electronic permittivity and, except in most magnets, the Born charges. Where it can't take the ground state's functional, another stands in. Harmonic vibrations give the ions' part. Against measurements, r²SCAN's electronic permittivity was typically 5% off (HSE06's 2%), at worst 31% high or 66% low, and the top frequency 3%. Across 120 crystals, r²SCAN's static permittivity was typically 4% off below 20, and 21% above. Our DFT code gives the electrons' response and force constants. A repeat uses VASP. Our own scripts take slopes where runs give only forces or Berry phases, impose symmetry and sum rules, find the modes, and apply Gonze and Lee's formulas.", "caveats": ["In our tests r²SCAN's ε∞ was 7% above measurement in GaAs, but 29% in Cu₂O, whose band edge has d states."]}, "caution": "Some of these results are doubtful; see the notes after them.", "structure": {"cell": {"a": 4.149}, "sites": [["Ba", "1a", 0, 0, 0], ["Sn", "1b", 0.5, 0.5, 0.5], ["O", "3c", 0, 0.5, 0.5]], "relaxed_in": "PBE+D3", "starting_structure": "a measured one from the Crystallography Open Database"}, "values": {"electronic_permittivity": 5.01, "static_permittivity": 22.6, "refractive_index": 2.237, "birefringence": 0, "lowest_optical_vibration_at_Γ_in_cm⁻¹": 121, "highest_vibration_at_Γ_without_the_longitudinal_shift_in_cm⁻¹": 596, "highest_vibration_at_Γ_with_the_longitudinal_shift_in_cm⁻¹": 688}, "notes_on_the_results": {"notes": ["Our DFT code calculated the response to a field and the vibrations at Γ by perturbation theory in PBE+D3, for the relaxed crystal. The k-mesh may be coarse for the vibrations. It wasn't refined further, since a small error in their forces would change the static permittivity by under 4%.", "Electronic permittivity ε∞, with the ions held: 5.01. Well below the gap and above the vibrations, the mean gives a refractive index of 2.237. In PBE+D3, whose gaps are usually too narrow, the least direct gap is only 1.20 eV, so the index and the figures that follow from it may be too large. In our tests r²SCAN's ε∞ was 7% above measurement in GaAs, but 29% in Cu₂O, whose band edge has d states.", "Born charges in e, as means over directions: Ba +2.77, Sn +4.47, O −2.41 (principal values −3.52, −1.86 and −1.86).", "Static permittivity, with the ions free and the cell held: 22.6. Of the 17.6 that the ions add to the mean, 9.15 comes from the vibration at 218 cm⁻¹ (kinetic energy 71% O and 28% Sn) and 7.16 from that at 121 cm⁻¹ (54% Ba, 27% Sn and 19% O). The polar vibrations' mean frequency, weighted by what each adds and taken over inverse squares, is 160 cm⁻¹.", "Optical vibrations at Γ, without the longitudinal shift, in cm⁻¹: 121* (×3), 199 (×3), 218* (×3), 596* (×3). Those marked * are infrared-active. The lowest one's kinetic energy is 54% Ba, 27% Sn and 19% O, and the highest one's 94% O. With the field that a long polar wave brings, the highest frequency in any direction is 688 cm⁻¹."], "on_the_method": {"caveats": ["In PBE+D3, whose gaps are usually too narrow, the least direct gap is only 1.20 eV, so the index and the figures that follow from it may be too large."]}}, "run_times": {"this_calculation": ["Our DFT code, PBE+D3 DFPT Γ-point phonons, permittivity and Born charges with their ground state (5 atoms, 500 k-points, 600-point k-mesh for the field's response in a reduced basis): 2.0 min on 4 vCPUs (Intel Xeon)."]}}